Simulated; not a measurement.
{"formula": "OsS2", "space_group": "Pa-3", "property": "surface energy and band edges", "of": {"face": "(1 0 0)", "termination": "S, with Os at 0.65 Å beneath it as cut"}, "method": {"name": "r²SCAN on a slab, with HSE06 for the band edges that are marked so", "program": "dft", "known_error": "In our tests on ten faces, ionisation energies were on average 0.4 eV off in HSE06 and 0.8 in r²SCAN, and up to 1.1 and 1.7 too low (MgO), and seven faces' affinities 0.3 and 0.4 eV off on average, and up to 0.9 and 1.2; the surface energy is untested."}, "notes": ["The band edges are the crystal's own, and leave out the face's states in the gap.", "The cut breaks 12.6 Os–S (2.36 Å) bonds per nm², for the two new faces together.", "The slab is bare and stoichiometric. A learned potential (PET-OMat) chose its cut and starting positions, from which r²SCAN relaxed it, with its middle held. A reconstruction may have been missed.", "The remaining notes are on the crystal's structure and ground state.", "The ground state's two gaps alone don't show whether spin–orbit coupling has inverted the bands."], "caution": "Some of these results are doubtful; see the notes after them.", "values": {"surface_energy_J_per_m2": 1.5, "ionisation_energy_eV": 5.19, "electron_affinity_eV": 5.04, "ionisation_energy_hse06_eV": 5.53, "electron_affinity_hse06_eV": 4.76, "gap_at_face_eV": 0.02, "filled_surface_states_above_valence_top_eV": 0.12, "tensile_surface_stress_averaged_over_directions_N_per_m": 0.2, "outer_atoms_move_out_from_slab_middle_A": {"S": -0.03}}, "structure": {"cell": {"a": 5.639}, "sites": [["Os", "4a", 0, 0, 0], ["S", "8c", 0.385, 0.385, 0.385]], "relaxed_in": "r²SCAN", "starting_structure": "a measured one from the Crystallography Open Database", "slab": {"atoms": 36, "thickness_A": 16.9, "surface_cell": {"a": 5.64, "b": 5.64, "gamma": 90.0}}}, "ground_state": {"method": "r²SCAN", "program": "dft", "energy_above_hull_meV_per_atom": 0, "magnetic_order": "none"}, "notes_on_the_results": {"notes": ["The band edges in HSE06 rest on its gap for the crystal, of 0.77 eV. In our tests on eight semiconductors of Ru or Ir, HSE06's gaps were 0.3 eV wider than measured on average, and r²SCAN's were the nearer in six.", "The values leave out spin–orbit coupling, which takes the crystal's gap from 0.14 to 0.07 eV, and can move both band edges. If it inverts the bands, the real face may have states that cross the gap.", "The remaining notes are on the crystal's structure and ground state.", "Learned potentials relaxed some other structures of this formula and put them higher, and DFT didn't calculate them, so one may still be lower.", "In r²SCAN, a gap as narrow as this crystal's is often half the real one, or less."]}, "run_times": {"this_property": ["The learned potential PET-OMat, first guess at the structure, which DFT may not use (12 atoms): 10 s on 4 vCPUs (Intel Xeon).", "The learned potential PET-OMat, screening and relaxations of candidate slabs, 3 runs (at most 128 atoms): from 55 s (1 face) to 3.2 min (8 faces) on 16 vCPUs, summing to 5.5 min.", "r²SCAN relaxation in a fixed cell (24 atoms, 16 k-points, cell with vacuum, 6 steps): 47 s on 4 vCPUs (Intel Xeon 6975P-C).", "r²SCAN relaxation in a fixed cell, 6 runs (cell with vacuum): from 22 s (48 atoms, 9 k-points, 8 steps) to 87 s (60 atoms, 12 k-points, 6 steps) on 16 vCPUs (Intel Xeon), summing to 4.4 min.", "r²SCAN single point, 6 runs: from 7 s (12 atoms, 150 k-points) to 3.2 min (12 atoms, 980 k-points) on 4 vCPUs, summing to 4.8 min.", "r²SCAN single point, 6 runs (cell with vacuum): from 14 s (48 atoms, 9 k-points) to 66 s (60 atoms, 20 k-points) on 16 vCPUs (Intel Xeon), summing to 3.7 min.", "r²SCAN single point with band energies, 2 runs (cell with vacuum): 1.8 min (36 atoms, 25 k-points, bands at 28 k-points) and 1.9 min (60 atoms, 20 k-points, bands at 22 k-points) on 16 vCPUs (Intel Xeon).", "r²SCAN single point with band energies (12 atoms, 5×5×5 k-mesh, bands at 1 k-point): 6 s on 4 vCPUs (Intel Xeon).", "HSE06 single point with band energies (12 atoms, 5×5×5 k-mesh, bands at 1 k-point): 20 s on 16 vCPUs (Intel Xeon).", "HSE06 single point, 4 runs: from 15 s (12 atoms, 5×5×5 k-mesh) to 3.5 min (48 atoms, 9 k-points, cell with vacuum) on 16 vCPUs, summing to 6.3 min.", "Together these used 6.8 vCPU-hours.", "These runs were for 3 cuts of its faces together."]}}